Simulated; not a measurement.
{"formula": "Ag2CdO4", "space_group": "I4_1/a", "property": "point defect", "of": {"defect": "Cd vacancy"}, "method": {"name": "HSE06 supercell at one k-point, with the atoms held where r²SCAN left them after a search in PBEsol, and corrected for its size", "program": "VASP 6.6.1, with our DFT code for the band gap and the permittivities, and pydefect 0.10.1 for the correction", "known_error": "This sort of defect wasn't checked systematically, but donors' levels deeper than 0.1 eV were 0.3 eV from measured ones on average, and anion vacancies' 0.5 eV."}, "notes": ["Charges from +4 to −2 were calculated, in a supercell of 70 atoms whose images lie 10.0 Å apart. There, at one mean-value k-point, away from Γ, VASP relaxed 52 defect structures with PBEsol, and then, with r²SCAN, the best at each charge that the defect held. A relaxation stops, often at its first step in the second functional, once it is predicted to gain under 4 meV more in the first or 8 meV in the second, and that gain is counted. One that runs out of steps may have up to 50 meV left. The size correction (after Kumagai and Oba) uses a static permittivity of 11.9 to 16.8 by axis.", "At a charge of 0 or above, the vacancy's holes can bond the anions around it in many ways. So further starting structures brought those anions together, or moved one towards the empty site. The most promising new structures, if any, were also relaxed in r²SCAN, and count where it finds them clearly lower. A still lower one isn't ruled out.", "Only the nearest neighbours are listed, so longer bonds may be left out.", "The remaining notes are on the crystal's structure and ground state.", "The gap of an oxide of Zn, Cd, In or tetravalent Sn in r²SCAN is often half the real one."], "caution": "Some of these results are doubtful; see the notes after them.", "values": {"host_band_gap_eV": 2.15, "stable_charges": null, "transition_levels": [{"charges": "+2/0", "above_valence_band_eV": null, "below_conduction_band_eV": null}, {"charges": "0/-1", "above_valence_band_eV": 0.91, "below_conduction_band_eV": 1.24}, {"charges": "-1/-2", "above_valence_band_eV": 1.11, "below_conduction_band_eV": 1.05}]}, "structure": {"origin_choice": 2, "cell": {"a": 5.874, "c": 10.033}, "sites": [["Ag", "8c", 0, 0, 0], ["Cd", "4b", 0, 0.25, 0.625], ["O", "16f", 0.1541, 0.0503, 0.8245]], "relaxed_in": "r²SCAN", "starting_structure": "a guess, made by putting other elements into another crystal's structure, and relaxing or resizing it with learned potentials"}, "ground_state": {"method": "r²SCAN", "program": "our DFT code", "energy_above_hull_meV_per_atom": 0, "magnetic_order": "none"}, "notes_on_the_results": {"notes": ["VASP then ran HSE06 on five of the defect's structures and on the perfect cell, with the atoms held. Those are the states that were stable in r²SCAN or might become so, and the hybrid hasn't tested any other charge. The valence-band top is the perfect cell's highest level, moved by r²SCAN's step from its k-point to the true top, and the gap of 2.2 eV is HSE06's by our DFT code.", "As the Fermi level rises through the gap, the defect's charge seems to go from +2 to 0, then −1, then −2. (+2/0) isn't settled: at a charge of +1, its electron might trap itself in so polar a crystal, and no distortion that would trap it was calculated. Whatever that state's energy, the charges +2 and 0 cross 0.67 eV above the valence-band top and 1.48 eV below the conduction-band bottom. The charge of 0 may not be stable at all, since the state at a charge of +1 may lie lower. (0/−1) lies 0.91 eV above the valence-band top and 1.24 eV below the conduction-band bottom. (−1/−2) lies 1.11 eV above the valence-band top and 1.05 eV below the conduction-band bottom.", "Counting from the valence-band top, the study from r²SCAN's energies, in the same gap, has (+2/0) unsettled at 0.68 eV; (0/−2) at 1.04 eV.", "At a charge of −2, its 8 nearest O (at first 2.40 to 2.49 Å away) move about 0.15 Å outwards. At a charge of −1, with one unpaired electron and 80% of the atoms' spin on one O, its 8 nearest O (at first 2.40 to 2.49 Å away) move about 0.15 Å outwards. At a charge of 0, its 8 nearest O (at first 2.40 to 2.49 Å away) move by up to 0.3 Å outwards and 0.6 Å inwards, and two O have formed a bond of 1.41 Å. At a charge of +2, one O atom nearby moves 1.0 Å towards the site, and then has 1 O at 1.41 Å, while 2 other O atoms move 0.5 to 0.9 Å towards the site, and 4 atoms have between them formed 2 O–O bonds of 1.41 Å.", "At a charge of +2, HSE06 leaves a force of 1.1 eV/Å, net of any in the perfect cell, on an atom, so that state might gain up to some tenths of an eV by relaxing.", "The study in r²SCAN has these doubts, which the hybrid hasn't tested. With the Fermi level at the valence-band top, Ag on Cd's site and a distant vacancy of Ag together cost 3.9 eV less, so there this vacancy may turn into such a pair.", "The charge −1 is stable by only 0.10 eV, which is within this method's error, so it may not be stable at all."]}, "run_times": {"this_property": ["Our DFT code, r²SCAN single point (14 atoms, 4×4×4 k-mesh): 5 s on 4 vCPUs (AMD EPYC).", "Our DFT code, HSE06 single point with band energies (14 atoms, 5×5×5 k-mesh, bands at 2 k-points): 81 s on 16 vCPUs (AMD EPYC).", "Our DFT code, r²SCAN single point with band energies (14 atoms, 5×5×5 k-mesh, bands at 4 k-points): 9 s on 4 vCPUs (AMD EPYC).", "Our DFT code, r²SCAN DFPT Γ-point phonons, permittivity and Born charges with their ground state (14 atoms, 128 k-points, further k-points of its own for the field's response): 59 s on 16 vCPUs (AMD EPYC).", "pydefect, finite-size charge corrections, 61 runs: 1 to 5 s each on 4 vCPUs, summing to 2.2 min.", "Its runs, timed or not, include those on the perfect crystal, and the semilocal search for the defect's structures."]}}